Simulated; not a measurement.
{"formula": "NbMoTe4", "space_group": "Pm", "property": "electric field gradients and quadrupole couplings", "method": {"name": "r²SCAN+rVV10", "program": "dft", "known_error": "In our tests on 74 crystals, none a known magnet or with a U, 83 quadrupole couplings lay typically 10% from the measured ones, but small ones can be far off, and in four salts with nearly degenerate d orbitals Fe's Mössbauer splittings were mostly 1.6 to 3 times too large."}, "notes": ["The gradients are for atoms at rest. Vzz is the tensor's principal value of largest size. A coupling is the size of eQVzz/h, for the isotope's tabulated quadrupole moment Q (Stone, IAEA, INDC(NDS)-0833, 2021). A site's number counts its element's sites in the structure's order.", "Spin–orbit coupling is left out, which can move the gradients at and beside Te. In our tests it moved some heavy elements' by next to nothing, and Bi's in Bi₂Se₃ by over half.", "At Mo, Te1, Te2, Te3 and Te4, a coarser mesh of k-points may change the gradient by up to a quarter, or by 0.04 × 10²¹ V/m² where it is small.", "The gradients are those of the magnetic state, whose order, uneven filling of the orbitals or slight distortion can give a site a gradient or an asymmetry that the structure's symmetry forbids. Where it makes a site's atoms differ, the largest is given. An NQR line leaves out the hyperfine field of that order, which would split it."], "caution": "Some of these results are doubtful; see the notes after them.", "structure": {"cell": {"a": 6.291, "b": 3.639, "c": 7.187, "beta": 107.16}, "sites": [["Nb", "1a", 0, 0, 0], ["Mo", "1b", 0.4748, 0.5, -0.001], ["Te", "1a", 0.5656, 0, 0.7465], ["Te", "1a", 0.7352, 0, 0.2517], ["Te", "1b", 0.0655, 0.5, 0.7292], ["Te", "1b", 0.2481, 0.5, 0.2685]], "relaxed_in": "r²SCAN+rVV10", "starting_structure": "a guess, made by putting other elements into another crystal's structure, and relaxing or resizing it with learned potentials"}, "values": {"sites": {"Nb": {"Vzz_1e21_V_per_m2": -7.14, "asymmetry": 0.26, "Vzz_axis": "at 48° to its shortest bond (to Te)", "isotope": "93Nb", "quadrupole_coupling_size_MHz": 55.2, "highest_NQR_line_MHz": 9.16}, "Mo": {"Vzz_1e21_V_per_m2": -6.62, "asymmetry": 0.13, "isotope": "95Mo", "quadrupole_coupling_size_MHz": 3.52, "highest_NQR_line_MHz": 1.05}, "Te1": {"Vzz_1e21_V_per_m2": -15.1, "asymmetry": 0.46}, "Te2": {"Vzz_1e21_V_per_m2": -16.9, "asymmetry": 0.46}, "Te3": {"Vzz_1e21_V_per_m2": 10.2, "asymmetry": 0.98}, "Te4": {"Vzz_1e21_V_per_m2": 10.5, "asymmetry": 0.9}}}, "ground_state": {"method": "r²SCAN+rVV10", "program": "dft", "energy_above_hull_meV_per_atom": 10, "magnetic_order": "antiferromagnetic"}, "notes_on_the_results": {"notes": ["By Löwdin's projections, Nb's d orbitals hold 4.36 electrons, and dxy + dx²−y² − (dxz + dyz)/2 − dz² is −0.09, with z along the axis of Vzz. These counts move charge from anions to cations, so they compare only between sites with like neighbours, and to about 0.03 electron. A positive imbalance makes Vzz more positive, but uneven p orbitals, which aren't counted, often outweigh it.", "Where the asymmetry is near 1, Vzz's sign and axis say little.", "The remaining notes are on the crystal's structure and ground state.", "DFT often gives a metal weak moments that the real one lacks, so this one's may not be real.", "The ground state's bands, in r²SCAN+rVV10, touch or overlap only slightly, and that functional can close a real gap.", "Spin–orbit coupling takes the ground state's density of states at the Fermi level from 0.16 to 0.22 per eV per atom."]}, "run_times": {"this_property": ["r²SCAN+rVV10 single point with electric field gradients, 2 runs (12 atoms, spin-polarised): 88 s (288 k-points) and 4.0 min (600 k-points) on 16 vCPUs (AMD EPYC).", "r²SCAN+rVV10 single point (12 atoms, 384 k-points, spin-polarised): 1.9 min on 16 vCPUs (AMD EPYC).", "Together these used 2.0 vCPU-hours."]}}